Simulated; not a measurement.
{"material": "amorphous Ti₀.₈Ga₀.₂O₁.₆₃N₀.₁₈ on GaN", "family": "amorphous insulators on GaN and silicon carbide", "design": {"channel": "GaN", "host": "Ti", "guest": "Ga", "share": 0.2, "nitrogen": 0.1}, "what": "one cell of amorphous Ti₀.₈Ga₀.₂O₁.₆₃N₀.₁₈", "formula": "Ga8Ti32N8O64", "method": "Quenched from the melt with the learned potential PET-MAD, which also gave the vibrations, and relaxed with its cell in r²SCAN (our DFT code). The gap with vibrations is from one snapshot, so its difference from the gap at rest is noisy. A gap is at Γ. It passes over one filled level for every 20 anions, and up to as many empty ones that are spread over fewer than ten atoms. The number of empty levels that are passed over is 0 in r²SCAN, 0 in HSE06, and in dielectric-dependent PBE0 0 at rest and 1 in the snapshot. So those four gaps may not all end on the same level. With no empty level passed over in each, and the same filled ones, the gaps would be 3.01, 4.10, 4.51 and 4.02 eV. Our DFT code is version 0.2.0, and VASP is version 6.6.1, in our patched build r10. PET-MAD gives forces in two ways, as the gradient of its energy and by a quicker direct prediction, which needn't agree with it. This cell was quenched with the gradient, and the glasses in the method's own check against measurements with the direct forces. The optical permittivity is from r²SCAN in VASP.", "check_against_measurements": {"summary": "Barriers for holes were compared with 18 photoemission values from three groups, mostly of simple oxides on GaN. A change of insulator within one group's values was 0.63 eV off, against 1.03 eV for predicting no change, but among the metal oxides alone it was hardly better than predicting no change. Barriers for electrons failed the same check (1.6 eV off, no better than no change), and oxynitrides, the interface's own dipole and the other properties are unchecked.", "properties": {"barrier for holes": {"bar": "missed, with an error in a change of 0.63 eV, where 0.5 was allowed and predicting no change gives 1.03", "least_change_taken_as_resolved": "0.65 eV"}}, "failed": {"barrier for electrons": "an error in a change of 1.63 eV, against a bar of 0.50 and 1.60 for predicting no change"}}, "known_limit": "Against 12 measured cases on GaN and SiC, ten of this method's conduction edges were within about 0.8 eV, as often high as low. MgO's was about 3 eV too low, and that of an oxide of Al and Ti 1.5 eV too high. So a change in the barrier for electrons between insulators was no better than predicting none.", "caveats": ["By our own rule, a cell is partly crystallised if its cations' strongest Bragg peak is over half a perfect crystal's. Glassy ones have 0.15 to 0.4 of it, and some lie between.", "The hybrid's gaps of these glasses can miss those of real films by about 2 eV either way. Silica's is 9.9 eV against a measured 8.9 (Afanas'ev and Stesmans, 2000), and MgO's barriers on GaN are 2.3 eV for holes and 0.1 for electrons, against a measured 1.2 and 2.8 (Supardan and colleagues, 2019)."], "quench_ps": 13.8, "partly_crystallised": false, "density_g_cm3": 3.727, "optical_permittivity_zz": 4.744, "gap_ev": {"r2scan": 3.012, "hse06": 4.103, "dielectric_dependent_pbe0": 4.51, "dielectric_dependent_pbe0_with_vibrations": 4.316}, "cations": {"Ga": {"anions_around": 4.375, "median_bond_angstrom": 1.893}, "Ti": {"anions_around": 5.344, "median_bond_angstrom": 1.945}}, "largest_force_left_ev_angstrom": 0.028, "structure_from_learned_potential": {"lattice_angstrom": [[11.303, 0.0, 0.0], [0.0, 11.303, 0.0], [0.0, 0.0, 11.303]], "sites_fractional": [["O", 0.7773, 0.1547, 0.1163], ["Ti", 0.4413, 0.6358, 0.9169], ["Ti", 0.5268, 0.4521, 0.7385], ["Ga", 0.9055, 0.1806, 0.0181], ["Ti", 0.5406, 0.9314, 0.9939], ["O", 0.33, 0.8137, 0.198], ["O", 0.7705, 0.8695, 0.7742], ["O", 0.0228, 0.1994, 0.1257], ["Ti", 0.0508, 0.5529, 0.6672], ["N", 0.6148, 0.7496, 0.2222], ["O", 0.1126, 0.2159, 0.3176], ["Ti", 0.1555, 0.9066, 0.7806], ["Ti", 0.7229, 0.3026, 0.1663], ["O", 0.7931, 0.5347, 0.4534], ["O", 0.925, 0.9909, 0.6674], ["O", 0.1591, 0.3248, 0.5336], ["O", 0.5719, 0.8618, 0.6398], ["O", 0.3965, 0.3902, 0.1532], ["O", 0.5578, 0.2919, 0.7294], ["Ga", 0.2725, 0.4403, 0.5331], ["Ti", 0.4275, 0.1759, 0.1441], ["Ti", 0.2571, 0.4696, 0.1061], ["Ga", 0.971, 0.6809, 0.9348], ["Ti", 0.524, 0.421, 0.0388], ["O", 0.2216, 0.4003, 0.9734], ["O", 0.1285, 0.4438, 0.2024], ["Ti", 0.9276, 0.1266, 0.7497], ["N", 0.3014, 0.9514, 0.6878], ["O", 0.1134, 0.0613, 0.7735], ["Ti", 0.4025, 0.8709, 0.5799], ["O", 0.9641, 0.2183, 0.6324], ["Ti", 0.975, 0.9174, 0.0225], ["O", 0.31, 0.6587, 0.8305], ["O", 0.2789, 0.8196, 0.4707], ["O", 0.976, 0.6632, 0.7655], ["O", 0.9862, 0.6498, 0.5145], ["Ti", 0.6037, 0.6929, 0.6389], ["N", 0.3712, 0.4514, 0.6747], ["Ti", 0.7762, 0.8209, 0.164], ["O", 0.2737, 0.2345, 0.7597], ["Ti", 0.4929, 0.3495, 0.3523], ["O", 0.9289, 0.0454, 0.9342], ["Ti", 0.0197, 0.3318, 0.2368], ["Ti", 0.9035, 0.8108, 0.6954], ["O", 0.3661, 0.4161, 0.4065], ["O", 0.9217, 0.0738, 0.3999], ["O", 0.7736, 0.6703, 0.6449], ["N", 0.446, 0.4472, 0.8967], ["Ti", 0.8122, 0.0709, 0.2774], ["Ti", 0.7774, 0.4966, 0.6232], ["O", 0.4665, 0.7857, 0.9937], ["O", 0.6769, 0.91, 0.0605], ["O", 0.1446, 0.4623, 0.7616], ["O", 0.722, 0.4552, 0.7785], ["O", 0.7096, 0.9615, 0.3169], ["Ti", 0.1277, 0.7487, 0.5079], ["O", 0.7527, 0.3357, 0.5573], ["O", 0.5493, 0.2711, 0.4838], ["O", 0.4297, 0.7098, 0.6033], ["O", 0.8579, 0.8463, 0.5327], ["O", 0.2429, 0.8671, 0.9194], ["O", 0.1181, 0.9538, 0.0986], ["N", 0.0827, 0.8367, 0.6377], ["O", 0.2698, 0.1808, 0.1074], ["O", 0.4476, 0.6114, 0.3014], ["O", 0.5511, 0.6369, 0.7928], ["O", 0.8861, 0.9555, 0.168], ["Ti", 0.6556, 0.2262, 0.6275], ["Ti", 0.2391, 0.1067, 0.6577], ["Ti", 0.2769, 0.383, 0.8147], ["N", 0.6396, 0.4327, 0.2982], ["O", 0.3091, 0.6276, 0.0703], ["O", 0.8913, 0.2748, 0.8873], ["O", 0.9439, 0.3401, 0.3891], ["O", 0.5326, 0.5797, 0.0666], ["O", 0.6013, 0.0759, 0.5796], ["Ga", 0.3263, 0.8998, 0.3358], ["Ti", 0.1592, 0.1027, 0.1896], ["Ti", 0.2234, 0.7978, 0.0569], ["Ti", 0.4853, 0.1106, 0.4596], ["O", 0.8399, 0.7341, 0.2978], ["O", 0.9281, 0.4547, 0.6483], ["O", 0.9111, 0.5321, 0.9527], ["O", 0.5661, 0.9966, 0.8464], ["N", 0.4704, 0.9382, 0.4198], ["O", 0.7524, 0.1311, 0.7322], ["O", 0.5604, 0.2577, 0.0954], ["O", 0.7382, 0.2206, 0.3181], ["O", 0.6961, 0.4041, 0.0198], ["O", 0.4609, 0.0303, 0.0949], ["Ti", 0.049, 0.2315, 0.4805], ["Ga", 0.3188, 0.6156, 0.6763], ["Ga", 0.778, 0.3744, 0.3964], ["Ti", 0.84, 0.6976, 0.4515], ["O", 0.1186, 0.0811, 0.5332], ["O", 0.0894, 0.7196, 0.0434], ["O", 0.6466, 0.7157, 0.4542], ["O", 0.0062, 0.8493, 0.8664], ["N", 0.1956, 0.5926, 0.5661], ["O", 0.8693, 0.3679, 0.1693], ["Ti", 0.6634, 0.9778, 0.725], ["Ga", 0.617, 0.6011, 0.3231], ["O", 0.5965, 0.5295, 0.6003], ["O", 0.8669, 0.7738, 0.0368], ["Ga", 0.5983, 0.8488, 0.3619], ["Ti", 0.4552, 0.6956, 0.1719], ["Ti", 0.9947, 0.9625, 0.5034], ["Ti", 0.8146, 0.4204, 0.9073], ["O", 0.0571, 0.8573, 0.4029], ["O", 0.4546, 0.1875, 0.3046], ["O", 0.3568, 0.1301, 0.5382], ["O", 0.2438, 0.0279, 0.2954]]}, "structure_after_r2scan": {"lattice_angstrom": [[11.442, 0.135, -0.073], [0.135, 11.308, 0.06], [-0.073, 0.06, 11.108]], "sites_fractional": [["O", 0.7799, 0.1548, 0.1163], ["Ti", 0.444, 0.6364, 0.9139], ["Ti", 0.5263, 0.4519, 0.7351], ["Ga", 0.9043, 0.1794, 0.0175], ["Ti", 0.539, 0.9307, 0.9927], ["O", 0.3334, 0.8123, 0.2003], ["O", 0.7717, 0.873, 0.7744], ["O", 0.0252, 0.2068, 0.1181], ["Ti", 0.05, 0.555, 0.6649], ["N", 0.6183, 0.7473, 0.2217], ["O", 0.1106, 0.216, 0.3155], ["Ti", 0.1586, 0.9062, 0.7827], ["Ti", 0.7205, 0.3021, 0.1671], ["O", 0.7864, 0.538, 0.4469], ["O", 0.9331, 0.9904, 0.6719], ["O", 0.1626, 0.3162, 0.5372], ["O", 0.5679, 0.8616, 0.6467], ["O", 0.3978, 0.3897, 0.1594], ["O", 0.5624, 0.2933, 0.728], ["Ga", 0.2685, 0.435, 0.5303], ["Ti", 0.4248, 0.1735, 0.1406], ["Ti", 0.2568, 0.4718, 0.1118], ["Ga", 0.9687, 0.6776, 0.9409], ["Ti", 0.5228, 0.4186, 0.0403], ["O", 0.2262, 0.407, 0.9758], ["O", 0.1267, 0.4458, 0.2036], ["Ti", 0.9203, 0.1288, 0.7504], ["N", 0.2998, 0.9494, 0.6907], ["O", 0.1203, 0.0617, 0.7789], ["Ti", 0.402, 0.8724, 0.581], ["O", 0.9622, 0.2177, 0.6308], ["Ti", 0.9763, 0.9157, 0.0237], ["O", 0.3137, 0.6568, 0.8244], ["O", 0.276, 0.8239, 0.4727], ["O", 0.9766, 0.6621, 0.7699], ["O", 0.9862, 0.6493, 0.5141], ["Ti", 0.6049, 0.6941, 0.6373], ["N", 0.372, 0.4499, 0.6703], ["Ti", 0.7758, 0.8231, 0.1632], ["O", 0.279, 0.2346, 0.7652], ["Ti", 0.487, 0.352, 0.3418], ["O", 0.9294, 0.0457, 0.9321], ["Ti", 0.0182, 0.3341, 0.2336], ["Ti", 0.9075, 0.8153, 0.7035], ["O", 0.3618, 0.4154, 0.4018], ["O", 0.9222, 0.0737, 0.3993], ["O", 0.7725, 0.6671, 0.6472], ["N", 0.4473, 0.4464, 0.8954], ["Ti", 0.8115, 0.0688, 0.2773], ["Ti", 0.7777, 0.4966, 0.6238], ["O", 0.4714, 0.7844, 0.9919], ["O", 0.6761, 0.9144, 0.0592], ["O", 0.1469, 0.4611, 0.7581], ["O", 0.7237, 0.4561, 0.7794], ["O", 0.7094, 0.9594, 0.3138], ["Ti", 0.1291, 0.7485, 0.5037], ["O", 0.7515, 0.3369, 0.5565], ["O", 0.5477, 0.2693, 0.4782], ["O", 0.4314, 0.7105, 0.5992], ["O", 0.8616, 0.8476, 0.5369], ["O", 0.2419, 0.8587, 0.9246], ["O", 0.1156, 0.9576, 0.0987], ["N", 0.0862, 0.8333, 0.6368], ["O", 0.269, 0.1836, 0.1013], ["O", 0.4576, 0.6126, 0.3102], ["O", 0.5529, 0.6354, 0.7933], ["O", 0.8862, 0.954, 0.1669], ["Ti", 0.6533, 0.2272, 0.62], ["Ti", 0.2369, 0.1078, 0.6621], ["Ti", 0.2806, 0.3844, 0.8137], ["N", 0.6382, 0.4288, 0.2956], ["O", 0.3056, 0.6296, 0.0745], ["O", 0.8868, 0.2749, 0.8843], ["O", 0.9442, 0.3405, 0.3893], ["O", 0.5271, 0.5773, 0.0689], ["O", 0.6019, 0.0742, 0.5772], ["Ga", 0.3274, 0.9017, 0.3362], ["Ti", 0.1595, 0.1058, 0.1841], ["Ti", 0.2217, 0.7905, 0.064], ["Ti", 0.4815, 0.1113, 0.4598], ["O", 0.8424, 0.7375, 0.299], ["O", 0.9289, 0.4579, 0.6477], ["O", 0.9088, 0.5306, 0.9583], ["O", 0.5628, 0.0032, 0.846], ["N", 0.47, 0.9378, 0.4196], ["O", 0.7527, 0.1287, 0.7269], ["O", 0.559, 0.2549, 0.0979], ["O", 0.7399, 0.218, 0.3207], ["O", 0.6914, 0.4029, 0.0197], ["O", 0.4587, 0.0261, 0.0974], ["Ti", 0.05, 0.2296, 0.481], ["Ga", 0.3207, 0.6158, 0.6667], ["Ga", 0.7794, 0.3733, 0.394], ["Ti", 0.8408, 0.7006, 0.4546], ["O", 0.1189, 0.0786, 0.5345], ["O", 0.0835, 0.7229, 0.0515], ["O", 0.6485, 0.7215, 0.4583], ["O", 0.0061, 0.8496, 0.8645], ["N", 0.1946, 0.5896, 0.5597], ["O", 0.8648, 0.3679, 0.1687], ["Ti", 0.6598, 0.9798, 0.7248], ["Ga", 0.6267, 0.5981, 0.33], ["O", 0.5965, 0.531, 0.5979], ["O", 0.8645, 0.7744, 0.0346], ["Ga", 0.5981, 0.8506, 0.3592], ["Ti", 0.4609, 0.6947, 0.1759], ["Ti", 0.9961, 0.9613, 0.5051], ["Ti", 0.8131, 0.421, 0.9117], ["O", 0.054, 0.8571, 0.3988], ["O", 0.4477, 0.1869, 0.303], ["O", 0.3575, 0.1275, 0.5436], ["O", 0.2458, 0.031, 0.2928]]}, "run_times": ["r²SCAN and HSE06 on the channel's crystal in our DFT code (4 atoms): 11 s on 16 vCPUs (Intel Xeon).", "melt and quench of the insulator on the channel with PET-MAD, 10 runs (289 atoms): 580 to 1,475 s each on 16 vCPUs (AMD EPYC, Intel Xeon).", "r²SCAN relaxation of the stack in our DFT code, 10 runs (379 atoms): 404 to 750 s each on 16 vCPUs (Intel Xeon).", "melt, quench and vibrations of the glass with PET-MAD, on its energy's gradient, 6 runs (112 atoms): 4,351 to 4,649 s each on 4 vCPUs (AMD EPYC).", "r²SCAN relaxation of the glass in our DFT code, 6 runs (112 atoms): 147 to 460 s each on 16 vCPUs (AMD EPYC, Intel Xeon).", "levels of the glass in our DFT code, once with HSE06 and twice with dielectric-dependent PBE0, 6 runs (112 atoms): 397 to 775 s each on 16 vCPUs (AMD EPYC, Intel Xeon).", "r²SCAN bands of the glass on 2×2×2 k-points in our DFT code (112 atoms): 45 s on 16 vCPUs (Intel Xeon)."]}